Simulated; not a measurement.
{"material": "amorphous SiO₂/largely crystalline HfO₂ with an oxide layer of 50% Al and 50% Eu", "family": "dipole layers between amorphous silica and largely crystalline hafnia", "design": {"dopant": "Eu", "codopant": "Al", "share": 50}, "added_cations_1e14_per_cm2": {"Al": 3.63, "Eu": 3.63}, "method": "Learned potentials made this structure. NEP89 quenched the two films, and PET-MAD relaxed them, and then, with every mass set to 25 u, melted the middle of the stack at 5000 K, held it at 3200 K for 4.5 ps, cooled it to 1400 K in 9 ps and then to 100 K, and relaxed it. r²SCAN in VASP at 420 eV (PAW, Γ point, dipole correction) then relaxed it for up to 12 steps, towards 0.12 eV/Å. Atoms tagged 0 stayed where the potentials put them, and those tagged 2 moved as one body. A threshold shift is the vacuum step of a blank, which is the same stack with a layer of HfO₂, less this stack's. The learned potential is poor for open 4f shells, so it melted Y in place of Eu, and only the DFT relaxation tells the two apart. There Eu is trivalent, with its 4f electrons held in the core, so their levels are left out of the gap. Our DFT code has no PAW file of Eu, Gd or Yb with 4f in the core, so VASP calculated these cells. The undoped ones are our DFT code's.", "check_against_measurements": "This method missed its check: for six elements, differences between mean shifts were 0.32 V off, where 0.25 was allowed and predicting no change gives 0.44. That supports a large change's direction, and not its size. The other quantities are unchecked. Measured with Al alone, in other stacks: +40 mV for each 10¹⁴/cm² (Suarez-Segovia et al., IEEE Electron Device Letters), and +0.12 V for 0.56 nm of its oxide (Zheng et al., IEEE Transactions on Electron Devices, 2022). No measured shift was compared for Eu.", "limits": "There is no silicon channel, gate metal or fixed charge, and the layer was put at the interface by hand. The potentials have no explicit long-range electrostatics. PET-MAD's energies favour large dipoles more than r²SCAN's do, so it probably exaggerates differences between layers. The slab's free faces can set its gap. The melt's height is fixed by an assumed volume for each oxide, which the added thickness mostly repeats.", "note": "This is one small glass. Its step scatters from glass to glass by 0.6 to 1.2 V, depending on the layer, so only the mean of many is a prediction. A state's shares are of its weight inside VASP's PAW spheres, and another division would give other shares.", "zero_of_the_shifts": "The blank only adds HfO₂ to HfO₂, which should shift nothing, yet its vacuum step lies 0.26 ± 0.05 V from that of the stack with no layer, for an unknown cause. So the zero of these shifts is unsure by about that much, and those from the blank were mostly more negative than the measured ones. This layer's mean shift is negative from the blank and positive from the stack with no layer, so the calculation doesn't show which way it moves a threshold.", "threshold_shift_of_all_cells_V": {"mean": -0.202, "standard_error": 0.072, "cells": 128, "mean_from_the_stack_with_no_layer": 0.062}, "r2SCAN": {"vacuum_step_hafnia_less_silica_eV": -2.236, "slab_gap_eV": 3.642, "highest_filled_state_shares": {"O": 0.99, "Si": 0.01, "Hf": 0.0, "Eu": 0.0, "Al": 0.0}, "lowest_empty_state_shares": {"O": 0.15, "Si": 0.0, "Hf": 0.84, "Eu": 0.0, "Al": 0.0}, "threshold_shift_V": 0.808, "largest_force_left_eV_per_angstrom": 0.126, "dopants": {"Al": {"effective_coordination_number": 4.48, "oxygen_bond_angstrom": 1.823, "share_of_its_oxygens_on_Si": 0.27, "share_of_its_oxygens_on_Hf": 0.6}, "Eu": {"effective_coordination_number": 5.76, "oxygen_bond_angstrom": 2.342, "share_of_its_oxygens_on_Si": 0.4, "share_of_its_oxygens_on_Hf": 0.7}}, "Si_O_Si_bridges": 44, "oxygens_on_one_Si": 9, "O_O_bonds": 0}, "structure_from_the_learned_potentials": {"cell_angstrom": [10.5, 10.5, 29.0], "elements": "O Si Si Si O O O Si O O O Si Si O Si O Si Si Si O Si O O Si O O O Si Si O O O O O Si O O Si O O Si O O O O Si O O Si O O O O Si O Si O O O Si Si O O Si O O O O O O O O O O O O O O O Hf O O O Hf O O O Hf O O Hf O Hf O O O O Hf O O O Hf O O Hf O O Hf Hf Hf O O O Hf O Hf O O O O O Hf Hf Hf Hf O O O Hf Hf O O Hf O O O Hf Hf Hf O Hf O O O O O Eu Eu O O Al O Eu O O Eu O O O Al Al O Al O", "tags": "00111100000110111001000110100110001110100111110011010100111110001101111012212111111212121221211121122221122121122121221212122111122212221121222111111111111111111111", "positions_angstrom": [[3.377, 3.662, 6.073], [4.443, 4.417, 7.057], [7.301, 6.751, 9.124], [5.144, 2.245, 11.474], [9.254, 6.656, 11.745], [0.984, 3.443, 12.049], [4.053, 10.207, 8.522], [3.452, 9.07, 7.519], [10.32, 10.194, 5.887], [0.429, 7.787, 7.17], [9.6, 4.135, 7.384], [4.108, 10.116, 12.68], [5.1, 10.283, 9.831], [0.727, 4.237, 5.429], [6.162, 6.349, 14.614], [5.586, 1.257, 10.245], [0.24, 7.306, 11.612], [1.226, 7.245, 8.518], [0.24, 4.218, 8.503], [5.502, 0.713, 15.949], [5.361, 7.169, 7.001], [0.87, 9.965, 8.342], [9.397, 2.346, 5.396], [7.783, 6.055, 11.99], [0.573, 1.396, 10.249], [4.699, 8.564, 6.615], [6.54, 2.354, 12.428], [9.644, 3.925, 5.798], [10.428, 0.563, 9.017], [1.212, 6.17, 12.29], [9.054, 10.433, 9.546], [4.219, 6.012, 6.934], [7.773, 5.666, 8.029], [6.551, 6.678, 6.009], [10.482, 2.685, 11.043], [5.337, 3.872, 10.981], [10.113, 3.782, 9.902], [0.819, 9.331, 6.841], [8.272, 2.664, 14.303], [2.749, 7.837, 8.357], [1.814, 3.294, 6.276], [8.404, 7.921, 9.256], [2.549, 10.187, 13.083], [4.744, 9.467, 14.08], [3.795, 6.858, 17.827], [1.953, 4.75, 12.113], [6.019, 4.172, 6.664], [0.948, 5.666, 8.615], [8.031, 9.304, 10.056], [6.521, 9.592, 9.545], [9.992, 1.498, 7.763], [0.16, 8.576, 12.638], [1.41, 1.772, 5.866], [3.913, 3.858, 10.18], [2.364, 9.515, 6.391], [7.235, 5.285, 6.519], [2.78, 4.4, 13.479], [3.493, 2.438, 10.852], [0.716, 7.67, 10.078], [7.958, 2.988, 12.689], [3.503, 4.804, 14.859], [4.112, 3.984, 8.582], [5.928, 7.349, 8.529], [10.37, 1.303, 6.182], [6.998, 6.143, 10.588], [1.4, 8.36, 15.142], [1.483, 3.366, 7.874], [6.871, 6.717, 13.194], [4.427, 9.585, 11.19], [8.057, 4.552, 12.469], [2.854, 4.952, 10.775], [8.346, 4.826, 5.403], [9.156, 2.247, 11.869], [3.493, 5.384, 21.787], [10.491, 0.133, 21.784], [8.745, 9.221, 19.564], [6.991, 7.911, 21.596], [5.361, 4.015, 19.877], [1.834, 0.488, 15.56], [3.462, 8.2, 19.403], [9.421, 6.132, 16.611], [8.446, 1.307, 19.98], [3.596, 1.571, 17.831], [10.492, 3.91, 23.172], [1.875, 6.714, 19.895], [8.74, 2.616, 23.544], [0.494, 4.358, 18.538], [1.742, 1.247, 22.066], [8.706, 8.496, 14.834], [5.241, 7.869, 23.552], [3.493, 3.909, 23.169], [4.512, 1.227, 12.785], [5.244, 1.246, 22.066], [6.996, 6.671, 18.215], [6.893, 9.487, 17.65], [3.649, 9.412, 17.515], [3.49, 2.658, 21.583], [6.772, 9.629, 15.327], [5.202, 1.442, 19.89], [1.746, 5.056, 23.603], [3.492, 0.131, 21.78], [8.742, 6.502, 22.083], [1.741, 2.616, 23.537], [8.847, 3.779, 19.544], [10.166, 7.91, 16.087], [8.742, 10.313, 23.6], [10.493, 5.386, 21.791], [6.966, 8.24, 19.451], [10.491, 9.166, 23.179], [1.883, 5.595, 17.967], [3.459, 4.372, 18.344], [5.242, 2.615, 23.538], [10.484, 2.662, 21.585], [8.69, 5.406, 18.279], [5.242, 5.055, 23.602], [0.096, 8.206, 19.44], [10.483, 7.913, 21.597], [8.739, 7.87, 23.558], [8.299, 0.619, 16.122], [6.991, 2.659, 21.584], [7.606, 10.46, 13.743], [8.741, 1.249, 22.069], [7.06, 2.83, 19.54], [5.244, 6.498, 22.08], [6.993, 3.908, 23.171], [9.046, 6.677, 19.806], [5.212, 9.304, 19.599], [0.883, 7.328, 17.737], [5.205, 0.266, 18.087], [3.492, 9.164, 23.175], [6.994, 5.384, 21.788], [1.743, 10.312, 23.597], [8.66, 0.334, 18.161], [5.241, 10.311, 23.598], [1.739, 7.87, 23.55], [8.744, 5.057, 23.604], [5.294, 5.468, 18.506], [3.612, 2.746, 19.503], [6.992, 9.164, 23.178], [1.71, 2.021, 19.817], [1.742, 6.499, 22.08], [6.993, 0.131, 21.784], [3.49, 7.909, 21.595], [6.016, 7.709, 15.541], [4.48, 6.101, 14.5], [8.158, 9.128, 11.628], [6.636, 2.972, 15.94], [3.664, 1.361, 14.889], [4.32, 3.472, 15.37], [2.478, 5.487, 15.942], [1.224, 9.883, 14.14], [6.937, 4.212, 17.853], [1.62, 0.42, 17.781], [6.868, 1.638, 17.934], [5.181, 6.793, 19.993], [3.576, 7.916, 15.781], [10.156, 0.149, 13.861], [10.261, 1.598, 18.172], [1.753, 9.39, 19.509], [10.494, 2.856, 19.507], [9.027, 9.299, 13.127], [6.693, 5.024, 15.302], [8.821, 1.012, 14.524], [10.145, 9.424, 17.501]]}, "structure_after_r2SCAN": {"cell_angstrom": [10.5, 10.5, 29.0], "elements": "O Si Si Si O O O Si O O O Si Si O Si O Si Si Si O Si O O Si O O O Si Si O O O O O Si O O Si O O Si O O O O Si O O Si O O O O Si O Si O O O Si Si O O Si O O O O O O O O O O O O O O O Hf O O O Hf O O O Hf O O Hf O Hf O O O O Hf O O O Hf O O Hf O O Hf Hf Hf O O O Hf O Hf O O O O O Hf Hf Hf Hf O O O Hf Hf O O Hf O O O Hf Hf Hf O Hf O O O O O Eu Eu O O Al O Eu O O Eu O O O Al Al O Al O", "tags": "00111100000110111001000110100110001110100111110011010100111110001101111012212111111212121221211121122221122121122121221212122111122212221121222111111111111111111111", "positions_angstrom": [[3.377, 3.662, 6.073], [4.443, 4.417, 7.057], [7.316, 6.77, 9.078], [5.096, 2.23, 11.451], [9.311, 6.615, 11.67], [0.837, 3.429, 12.09], [4.053, 10.207, 8.522], [3.452, 9.07, 7.519], [10.32, 10.194, 5.887], [0.429, 7.787, 7.17], [9.6, 4.135, 7.384], [4.182, 9.994, 12.522], [5.185, 10.312, 9.73], [0.727, 4.237, 5.429], [6.189, 6.394, 14.457], [5.669, 1.265, 10.258], [0.278, 7.278, 11.558], [1.226, 7.245, 8.518], [0.24, 4.218, 8.503], [5.559, 0.688, 15.709], [5.361, 7.169, 7.001], [0.87, 9.965, 8.342], [9.397, 2.346, 5.396], [7.821, 6.078, 11.902], [0.576, 1.414, 10.243], [4.699, 8.564, 6.615], [6.412, 2.438, 12.572], [9.644, 3.925, 5.798], [10.428, 0.563, 9.017], [1.242, 6.162, 12.286], [9.089, 10.44, 9.591], [4.219, 6.012, 6.934], [7.773, 5.666, 8.029], [6.551, 6.678, 6.009], [10.403, 2.674, 11.004], [5.237, 3.87, 11.009], [10.098, 3.807, 9.898], [0.819, 9.331, 6.841], [8.424, 2.717, 14.138], [2.749, 7.837, 8.357], [1.814, 3.294, 6.276], [8.432, 7.932, 9.147], [2.625, 9.8, 12.814], [4.889, 9.392, 13.891], [3.867, 6.884, 17.514], [1.876, 4.691, 12.068], [6.019, 4.172, 6.664], [0.948, 5.666, 8.615], [8.03, 9.303, 9.94], [6.599, 9.69, 9.3], [9.992, 1.498, 7.763], [0.153, 8.592, 12.52], [1.41, 1.772, 5.866], [3.844, 3.811, 10.147], [2.364, 9.515, 6.391], [7.235, 5.285, 6.519], [2.821, 4.286, 13.34], [3.473, 2.35, 10.754], [0.743, 7.683, 10.057], [7.904, 3.009, 12.581], [3.558, 4.848, 14.66], [4.112, 3.984, 8.582], [5.928, 7.349, 8.529], [10.37, 1.303, 6.182], [7.011, 6.174, 10.532], [1.337, 8.302, 14.874], [1.483, 3.366, 7.874], [6.942, 6.783, 13.081], [4.629, 9.509, 11.062], [8.03, 4.557, 12.338], [2.703, 4.838, 10.688], [8.346, 4.826, 5.403], [9.001, 2.213, 11.682], [3.589, 5.423, 21.422], [10.588, 0.172, 21.419], [8.803, 9.252, 19.274], [7.088, 7.951, 21.231], [5.439, 4.029, 19.504], [1.882, 0.368, 15.231], [3.55, 8.216, 19.077], [9.497, 6.1, 16.302], [8.553, 1.357, 19.656], [3.698, 1.622, 17.464], [10.589, 3.949, 22.807], [1.984, 6.72, 19.566], [8.837, 2.656, 23.179], [0.59, 4.374, 18.246], [1.838, 1.286, 21.701], [8.703, 8.545, 14.619], [5.338, 7.908, 23.187], [3.589, 3.948, 22.804], [4.444, 1.136, 12.66], [5.34, 1.285, 21.701], [7.094, 6.67, 17.913], [6.968, 9.504, 17.366], [3.704, 9.452, 17.278], [3.587, 2.697, 21.218], [6.822, 9.626, 15.085], [5.263, 1.469, 19.561], [1.842, 5.096, 23.238], [3.588, 0.17, 21.416], [8.839, 6.541, 21.718], [1.838, 2.655, 23.172], [8.936, 3.813, 19.241], [10.171, 7.9, 15.832], [8.839, 10.352, 23.235], [10.589, 5.425, 21.426], [7.047, 8.252, 19.111], [10.588, 9.205, 22.814], [1.948, 5.639, 17.683], [3.517, 4.42, 18.051], [5.339, 2.654, 23.173], [10.581, 2.701, 21.22], [8.768, 5.411, 17.97], [5.339, 5.095, 23.237], [0.145, 8.239, 19.119], [10.58, 7.952, 21.232], [8.836, 7.909, 23.193], [8.368, 0.632, 15.873], [7.087, 2.699, 21.219], [7.651, 10.537, 13.529], [8.838, 1.288, 21.704], [7.15, 2.866, 19.204], [5.341, 6.537, 21.715], [7.09, 3.948, 22.806], [9.131, 6.71, 19.473], [5.302, 9.316, 19.297], [0.918, 7.347, 17.442], [5.281, 0.275, 17.805], [3.589, 9.204, 22.81], [7.091, 5.424, 21.423], [1.84, 10.351, 23.232], [8.73, 0.355, 17.87], [5.338, 10.35, 23.233], [1.836, 7.909, 23.185], [8.84, 5.097, 23.239], [5.373, 5.493, 18.152], [3.694, 2.78, 19.145], [7.089, 9.203, 22.813], [1.802, 2.027, 19.475], [1.839, 6.538, 21.715], [7.09, 0.17, 21.419], [3.586, 7.948, 21.23], [6.066, 7.724, 15.398], [4.522, 6.131, 14.238], [8.068, 9.028, 11.507], [6.702, 2.95, 15.654], [3.678, 1.455, 14.758], [4.388, 3.574, 15.252], [2.495, 5.546, 15.675], [1.203, 9.757, 13.78], [7.047, 4.222, 17.569], [1.67, 0.41, 17.493], [6.939, 1.627, 17.661], [5.27, 6.806, 19.643], [3.558, 8.019, 15.446], [10.208, 0.189, 13.581], [10.302, 1.648, 17.842], [1.817, 9.371, 19.223], [10.567, 2.883, 19.182], [9.0, 9.338, 12.934], [6.713, 5.075, 15.146], [8.91, 1.045, 14.298], [10.186, 9.43, 17.231]]}, "run_times": ["melt and quench of 2 cells with the learned potential PET-MAD, 64 runs (164 atoms): 2,429 to 6,359 s each on 4 vCPUs (AMD EPYC, Intel Xeon).", "r²SCAN relaxation in VASP, 128 runs (164 atoms): 1,006 to 4,947 s each on 16 vCPUs (AMD EPYC, Intel Xeon).", "HSE06 single point in VASP, 4 runs (164 atoms): 1,212 to 1,855 s each on 16 vCPUs (AMD EPYC)."]}